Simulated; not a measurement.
{"formula": "CuGa3As2Te2", "space_group": "P-4m2", "property": "point defect", "of": {"defect": "Ga on Cu's site"}, "method": {"name": "r²SCAN+rVV10 supercell at one k-point, searched from several starting structures in PBEsol, corrected for its size, and set against HSE06's band edges", "program": "VASP 6.6.1, with our DFT code for the band edges and the permittivity, and pydefect 0.10.1 for the correction", "known_error": "This sort of defect wasn't checked systematically, but donors' levels deeper than 0.1 eV were 0.4 eV from measured ones on average, and anion vacancies' 0.6 eV; formation energies were 0.5 eV off for Schottky and Frenkel pairs, nearly all in halides, and a like calculation of neutral oxygen vacancies was 0.8 eV off."}, "notes": ["Only the nearest neighbours are listed, so longer bonds may be left out.", "The remaining notes are on the crystal's structure and ground state.", "r²SCAN+rVV10 puts Cu's and Ag's filled d levels too high, so such a compound's gap is typically 0.6 to 1.1 eV too narrow, and can close.", "With spin–orbit coupling a gap in r²SCAN+rVV10 is usually too narrow, so it needn't be nearer the real one than the gap without."], "caution": "Some of these results are doubtful; see the notes after them.", "structure": {"cell": {"a": 4.098, "c": 11.733}, "sites": [["Cu", "1a", 0, 0, 0], ["Ga", "1d", 0, 0, 0.5], ["Ga", "2f", 0.5, 0.5, 0.2653], ["As", "2g", 0, 0.5, 0.3822], ["Te", "2g", 0, 0.5, 0.8742]], "relaxed_in": "r²SCAN+rVV10", "starting_structure": "a calculated one, made by putting other elements into a structure from the Materials Project or the Crystallography Open Database and relaxing it with the learned potential PET-OMat"}, "values": {"host_band_gap_eV": 0.93, "stable_charges": [2, 1, 0], "further_charges_may_be_stable": true, "transition_levels": [{"charges": "+2/+1", "above_valence_band_eV": 0.9, "below_conduction_band_eV": 0.03, "kind": "shallow donor"}, {"charges": "+1/0", "above_valence_band_eV": 0.92, "below_conduction_band_eV": 0.01, "kind": "shallow donor"}], "formation_energy_with_fermi_level_at_valence_band_top_eV": {"+2": 0.3, "+1": 1.2, "0": 2.12}, "formation_energy_with_fermi_level_in_mid_gap_eV": 1.23, "growth_for_these_energies": {"favours_the_defect": "most", "chemical_potentials_from_elements_at_0_K_eV": {"Ga": -0.4, "Cu": -0.02}, "in_equilibrium_with": ["the phases into which the crystal would decompose, in its place", "solid CuGaTe₂ from the Materials Project", "solid GaTe from the Materials Project"]}, "opposite_growth": {"chemical_potentials_from_elements_at_0_K_eV": {"Ga": -0.88, "Cu": 0.0}, "in_equilibrium_with": ["the phases into which the crystal would decompose, in its place", "elemental As", "elemental Cu", "solid GaAs from the Materials Project"], "adds_to_formation_energy_eV": 0.5}}, "ground_state": {"method": "r²SCAN+rVV10", "program": "our DFT code", "energy_above_hull_meV_per_atom": 16, "magnetic_order": "none"}, "notes_on_the_results": {"notes": ["Charges from +2 to 0 were calculated, in a supercell of 64 atoms whose images lie 11.6 Å apart. There, at one mean-value k-point, away from Γ, VASP relaxed ten defect structures with PBEsol, and then, with r²SCAN+rVV10, the best at each charge that the defect held. A relaxation stops, often at its first step in the second functional, once it is predicted to gain under 4 meV more in the first or 8 meV in the second, and that gain is counted. One that runs out of steps may have up to 50 meV left. The size correction (after Kumagai and Oba) uses a static permittivity of 12.3 to 12.5 by axis, from our DFT code's perturbation theory with r²SCAN. That functional gives this crystal a direct gap of only 0.42 eV, so the permittivity is a rough one, from a coarse k-mesh that avoids the points of high symmetry.", "Aligned by the mean electrostatic potential, HSE06's valence-band top lies 0.34 eV below r²SCAN+rVV10's, and its conduction-band bottom 0.20 eV above r²SCAN+rVV10's, whose gap is 0.40 eV with the supercell's settings. These values leave out spin–orbit coupling, which narrows the ground state's gap by 0.12 eV. Unless it is said below, a deep level stays put while those edges move, so its depth changes by that edge's shift.", "The level (+2/+1) is shallow: no deeper state of its electron was found by a search that began in PBEsol, and a hydrogen-like model with a calculated band mass of 0.082 free-electron masses binds it by roughly 0.029 eV. The level (+1/0) is shallow: no deeper state of its electron was found by a search that began in PBEsol, and a hydrogen-like model with a calculated band mass of 0.082 free-electron masses binds it by under 0.01 eV.", "At a charge of +2, it has 4 Te at 2.61 Å, where Cu had 4 Te at 2.53 Å.", "These energies put the crystal 16 meV per atom above its competing phases of other formulas, which is within the functional's error, so it is taken as level with them, which narrows the chemical potentials' range or fixes them.", "No run was made at a negative charge, since the search stops where PBEsol shows no level of the defect's own for more electrons, so such a state isn't ruled out."]}, "run_times": {"this_property": ["Our DFT code, r²SCAN single point, 2 runs (8 atoms): 11 s (50 k-points) and 14 s (196 k-points) on 4 vCPUs (AMD EPYC).", "Our DFT code, r²SCAN single point with band energies, 3 runs (8 atoms): from 11 s (147 k-points, bands at 4 k-points) to 30 s (128 k-points, bands at 85 k-points) on 4 vCPUs (AMD EPYC), summing to 54 s.", "Our DFT code, HSE06 single point with band energies (8 atoms, 147 k-points, bands at 3 k-points): 2.0 min on 16 vCPUs (AMD EPYC).", "Our DFT code, HSE06 single point (8 atoms, 147 k-points): 60 s on 16 vCPUs (AMD EPYC).", "Our DFT code, r²SCAN DFPT permittivity and Born charges with their ground state (8 atoms, 50 k-points): 6.3 min on 4 vCPUs (AMD EPYC).", "Our DFT code, r²SCAN DFPT Γ-point phonons with their ground state (8 atoms, 50 k-points): 22 min on 4 vCPUs (AMD EPYC).", "pydefect, finite-size charge corrections, 6 runs: 2 to 3 s each on 4 vCPUs (AMD EPYC), summing to 13 s.", "Its runs, timed or not, include those on the perfect crystal, and any on an element, but not those behind its hull of competing phases."]}}